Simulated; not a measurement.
{"formula": "NiInGaF6", "space_group": "P312", "property": "magnetic ground state among collinear orders", "method": {"name": "r²SCAN+U (U = 2.4 eV on Ni)", "program": "dft", "known_error": "On oxides and halides with a U in our tests, it told rightly whether a magnet has a net moment or is an antiferromagnet in 158 of 184, missed measured ordered moments by 0.3 μB on average, and gave an order to 10 of 11 that really have none. Its competing phases and elements may have used one too. Put on one zero, their energies agreed within 0.13 meV per atom in nine of ten, but about one magnetic run in fifty ended in another state."}, "notes": ["The moments are spins alone, and a site's is that within a sphere whose radius is about 0.4 of its atom's shortest bond.", "In our tests on five chlorides and bromides, the gap in r²SCAN with a U was up to 1.5 eV too narrow. We have tested no fluoride, whose gap may be several eV too narrow."], "caution": "Some of these results are doubtful; see the notes after them.", "values": {"magnetic_order": "ferromagnetic", "kind_of_order_is_decided_in_this_method": false, "net_moment_μB_per_formula_unit": 2.0, "magnetisation_T": 0.16, "site_moments_μB": {"Ni": 1.75}, "list_of_orders": [{"order": "spins opposed in 2/3 of the Ni–Ni pairs at 5.21 Å and all at 6.01 Å", "energy_meV_per_magnetic_atom": -0.2}, {"order": "spins opposed in 2/3 of the Ni–Ni pairs at 5.21 Å and none at 6.01 Å", "energy_meV_per_magnetic_atom": -0.1}, {"order": "spins opposed in none of the Ni–Ni pairs at 5.21 Å and all at 6.01 Å", "energy_meV_per_magnetic_atom": -0.1}, {"order": "parallel spins", "energy_meV_per_magnetic_atom": 0}]}, "structure": {"cell": {"a": 5.212, "c": 6.013}, "sites": [["Ni", "1a", 0, 0, 0], ["In", "1d", "1/3", "2/3", 0.5], ["Ga", "1e", "2/3", "1/3", 0], ["F", "6l", 0.3492, 0.0475, 0.8231]], "relaxed_in": "r²SCAN+U (U = 2.4 eV on Ni)", "starting_structure": "a calculated one from the Alexandria database"}, "ground_state": {"method": "r²SCAN+U", "program": "dft", "energy_above_hull_meV_per_atom": 99}, "notes_on_the_results": {"notes": ["By their coarse meshes of k-points, the list's energies can be several meV off.", "The lowest orders that were compared lie within 1 meV per magnetic atom of each other, so in this method the crystal would order only below about 10 K, if at all, unless other pairs of spins couple more strongly.", "The lowest calculated mixture of competing phases rests on the fitted energy of Ni, with which that metal's compounds are usually off by 0.1 eV for each of its atoms, and seldom by over 0.3. Alloys and other metal-rich compounds of Ni are left out in r²SCAN+U, and one of them might lower the mixture.", "The magnetic order is undecided, since the lowest states are too close to rank with confidence. One of them has opposed spins and no net moment, and the values are for another.", "No state is clearly lower than this one, of those found from five collinear starts. The list's distances and energies, per Ni, are from rougher runs with fewer k-points, on the structure relaxed from parallel spins. With the full k-points, and relaxed only where that promised a gain, the best other state lies 0.2 meV per Ni lower. That is so slight that parallel spins are shown by convention. The gap depends on the order: in r²SCAN+U and on the same k-points, another state, with opposed spins and no net moment, has a gap that is 0.16 eV wider. The list leaves out the state without moments, which lies at +3069."]}}